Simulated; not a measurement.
{"formula": "Ba3Zn4", "space_group": "Cmcm", "property": "orbital make-up of the electronic states", "method": {"name": "r²SCAN, with Löwdin's projections of the states", "program": "our DFT code", "known_error": "In our tests on 61 crystals, our DFT code and VASP agreed within 0.05 eV on a centre and 1 point on a share nine times in ten, but another choice of orbitals often changes a share by 10 to 60% of itself, and typically moves a centre by 0.1 eV, or by 0.3 for an early metal's d and 0.7 for a metal's p."}, "notes": ["Our DFT code projects the states on free atoms' orbitals, made orthogonal by Löwdin's method, and our own script averages over energy, so counts and shares are approximate.", "A shell's centre is the mean energy of the middle 80% of its filled states, over all its element's atoms, and its marks are the means around their 10% and 90% points. Its count includes its share of the bonds, so a formally empty shell has one too.", "In our tests against measurement (in arXiv:1505.05245 and arXiv:2007.11150), r²SCAN put the d states of Zn and Cd 1.6 to 3.2 eV too high.", "Energies are from the Fermi level, and states are counted down to −17 eV. A shell may have gaps between its marks, so its centre is a mean and needn't be a level. Weight in a distant band can pull a mark far out, and the centre too.", "Densities of states are of both spins, and are converged to about 5%, except beside narrow peaks and in dips. Those at the Fermi level are averaged over about 0.1 eV, so beside a steep edge they take in its tail.", "The rest of the states lies in shells that aren't named, such as most elements' outer s, or in no orbital, as between the atoms. Most metals' empty p shells aren't projected on, so their neighbours' counts and shares take in part of that weight.", "The empty d shell of Ba is projected on for the shares, and not for the counts.", "The d shell of Ba is wide enough to take in part of the neighbours' states, so its weight at the Fermi level can be too high.", "These states are calculated without spin–orbit coupling, which would split Ba 5p."], "structure": {"cell": {"a": 4.555, "b": 12.241, "c": 15.533}, "sites": [["Ba", "4c", 0, 0.0159, 0.25], ["Ba", "8f", 0, 0.2577, 0.6023], ["Zn", "4a", 0, 0, 0], ["Zn", "4c", 0, 0.3161, 0.25], ["Zn", "8f", 0, 0.4515, 0.073]], "relaxed_in": "r²SCAN", "starting_structure": "a calculated one from the Alexandria database"}, "values": {"filled_shells": {"Ba 5p": {"electrons_per_atom": 6.0, "centre_eV": -14.27, "lower_mark_eV": -14.6, "upper_mark_eV": -14.0}, "Zn 3d": {"electrons_per_atom": 10.0, "centre_eV": -7.29, "lower_mark_eV": -7.6, "upper_mark_eV": -7.0}}, "states_at_the_fermi_level_per_eV_per_atom": 0.7, "mean_states_per_eV_per_atom_in_ranges_from_the_fermi_level": {"−1.5 to 0 eV": 0.59, "−0.3 to 0 eV": 0.76, "0 to 0.3 eV": 0.68, "0 to 1.5 eV": 0.9}, "shares_at_the_fermi_level_percent": {"Ba 5d": 63, "Zn 3d": 1, "the rest": 37}, "states_at_the_fermi_level_per_eV_per_atom_of_its_element": {"Ba 5d": 1.02, "Zn 3d": 0.006}}, "ground_state": {"method": "r²SCAN", "program": "our DFT code", "energy_above_hull_meV_per_atom": 36, "magnetic_order": "none"}, "notes_on_the_results": {"notes": ["Within 1.5 eV of the Fermi level the density of states, per eV and atom and averaged over about 0.1 eV, is highest (1.14) at +0.75 eV. Within 1.5 eV of the Fermi level it is lowest (0.21) at the lower end of that range."]}, "run_times": {"this_property": ["Our DFT code, r²SCAN single point with density of states, 2 runs (14 atoms, 192 k-points, 1,125-point k-mesh for the density of states): 68 to 78 s each on 16 vCPUs (AMD EPYC).", "Of these, the runs added for the analysis of the shells (methods run: r²SCAN) used 18 vCPU-minutes.", "Of these, the runs added for the analysis of the Fermi level (methods run: r²SCAN) used 21 vCPU-minutes.", "A calculation may also rest on runs that weren't added for it."]}}